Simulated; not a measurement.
{"formula": "PdAs", "space_group": "Pnma", "property": "optical response and colour of a metal", "method": {"name": "r²SCAN", "program": "dft", "known_error": "In our tests on 21 metals, its reflectance near 633 nm missed the measured one by 4 percentage points in the median, but by 19 to 28 in copper, TiN and AuAl₂, and in an earlier test by 38 in VN."}, "notes": ["The spectrum is that of independent particles, without local fields or spin–orbit coupling. The free electrons' damping isn't calculated, but taken as 0.1 eV. The transitions between bands are smeared by 0.1 eV, and their lifetimes, which would smooth peaks and dips, are left out.", "A reflectance is a flat surface's at normal incidence, and the colour is that of its mirror reflection in daylight. They and ε are means over polarisations. The film is free-standing and has that mean ε, and the sunlight is AM1.5G. The sphere is far smaller than the wavelength, and a value for a range is a mean over photon energy.", "The lowest plasmon is taken as the first energy at which ε₁ rises through zero with an ε₂ under 2, or under 5 if that zero is sharp. The strongest peak of energy loss can lie far higher. Over 8 eV ε₁ often grazes zero, so the plasmon can be many eV wide, and another zero could have counted. Its energy hasn't been tested against measurement."], "caution": "The crystal's structure or ground state is in some doubt; see the notes after the results.", "values": {"unscreened_plasma_energy_of_free_electrons_eV": 5.72, "least_unscreened_plasma_energy_over_polarisations_eV": 5.45, "polarisation_of_plasmon_and_onset": "along b", "lowest_plasmon_eV": 17.99, "interband_onset_eV": null, "reflectance_percent": {"450 nm": 54, "550 nm": 64, "633 nm": 67, "650 nm": 68}, "permittivity_at_633_nm": {"ε1": -11, "ε2": 17}, "interband_ε2": {"0.5 eV": 91, "0.75 eV": 71, "1 eV": 39, "1.25 eV": 31, "1.5 eV": 22, "2 eV": 16, "3 eV": 10, "5 eV": 7.8}, "plasmonic_quality_−ε1/ε2_at_633_nm": 0.69, "colour_CIELAB": {"L*": 84, "a*": -1, "b*": 8, "C*": 8}, "sunlight_absorbed_by_an_opaque_piece_percent": 31, "daylight_through_a_10_nm_film_percent": 27, "width_of_hyperbolic_range_eV": 0.0, "absorption_of_a_small_sphere_in_water_um2_per_um3": {"400 to 700 nm": 19, "700 to 1350 nm": 3.9}, "mean_interband_ε2_from_800_to_2500_nm": 48}, "structure": {"cell": {"a": 5.665, "b": 3.81, "c": 6.411}, "sites": [["Pd", "4c", 0.0119, 0.25, 0.2202], ["As", "4c", 0.2187, 0.25, 0.5843]], "relaxed_in": "r²SCAN", "starting_structure": "a calculated one from the Alexandria database"}, "ground_state": {"method": "r²SCAN", "program": "dft", "energy_above_hull_meV_per_atom": 65, "magnetic_order": "none"}, "notes_on_the_results": {"notes": ["The free electrons' plasma energy is 5.72 eV (5.6 along a, 6.1 along b and 5.5 along c). The plasmon is given for light polarised along b, where the crystal conducts best. That polarisation's ε₁ first rises through zero at 8.99 eV, but with an ε₂ of 2.8 that is too damped to count as a plasmon. With such a loss a zero counts only if its width is under a fifth of its energy, and this one's width is 3.06 eV. The lowest zero that is sharp, or has little loss, is the plasmon at 17.99 eV.", "For light polarised along b, the ε₂ of the transitions between bands is already over 1 at 0.3 eV, the lowest energy that is looked at, so no onset is given. A clear window, in which it stays under 1 just above the plasmon, is looked for only where the plasmon lies under 5 eV.", "At 633 nm, depending on the polarisation, it reflects 64% along a, 74% along b and 64% along c, a contrast of 10 points.", "The absorption of a small sphere of it in water has no strong, clear peak between 0.5 and 5 eV, but rises to 63 μm² per μm³ by 5 eV. The sphere's plasmon needs ε₁ near −3.5 and a small ε₂.", "From 4.11 eV to 4.20 eV, ε₁ is negative for one polarisation and positive for another. But to count as hyperbolic it has to be larger in size than ε₂ in both, and no such range is 0.05 eV wide. Within that stretch it comes nearest at 4.16 eV, where ε is −1.6 + 8.0i along a, −0.87 + 7.5i along b and 0.14 + 8.8i along c.", "The remaining notes are on the crystal's structure and ground state.", "Another structure of this formula, one built by analogy with a form of NiAs, in space group Cmc2_1, lies 12 meV per atom below the crystal."]}, "run_times": {"this_property": ["r²SCAN single point with independent-particle optics (8 atoms, 432 k-points, 216-point k-mesh for the optics, 130 bands, k·p interpolation between the k-points): 2.2 min on 4 vCPUs (Intel Xeon)."]}}